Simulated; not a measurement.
{"formula": "LiLa4AlO8", "space_group": "Cmmm", "property": "band gap", "method": {"name": "HSE06, without phonons or spin–orbit coupling, but for the values that name the coupling", "program": "dft", "known_error": "In our tests on 150 semiconductors to which it gave 1 to 4 eV, HSE06 missed the measured gap by 0.3 eV on average, and was up to about 1 eV too narrow in ionic ones."}, "notes": ["HSE06's band edges were sought on its k-mesh, at points where the ground state's bands lie at or near their edges, and where its own levels pointed to a narrower gap. So a place that symmetry doesn't fix is usually taken from those bands, and is only rough.", "Coordinates of k are in the reciprocal axes of the conventional cell."], "values": {"band_gap_eV": 3.71, "gap_type": "indirect", "valence_top_at": "near k = (0, 0, 0.17)", "conduction_bottom_at": "zone-boundary point k = (0, 1, 0)", "least_direct_gap_eV": 3.89, "least_direct_gap_at": "zone-boundary point k = (0, 1, 0)", "band_gap_with_spin_orbit_eV": 3.71}, "structure": {"cell": {"a": 5.336, "b": 12.695, "c": 5.352}, "sites": [["Li", "2a", 0, 0, 0], ["La", "4i", 0, 0.3636, 0], ["La", "4j", 0, 0.1362, 0.5], ["Al", "2c", 0.5, 0, 0.5], ["O", "4i", 0, 0.1804, 0], ["O", "4j", 0, 0.3316, 0.5], ["O", "8o", 0.2569, 0, 0.2608]], "relaxed_in": "r²SCAN", "starting_structure": "a calculated one from the Materials Project"}, "ground_state": {"method": "r²SCAN", "program": "dft", "energy_above_hull_meV_per_atom": 9, "band_gap_eV": 2.77, "magnetic_order": "none"}, "notes_on_the_results": {"notes": ["Spin–orbit coupling doesn't change the gap in r²SCAN on this structure, and so is taken not to change HSE06's."]}, "run_times": {"this_property": ["HSE06 single point with band energies (14 atoms, 75 k-points, bands at 7 k-points): 27 s on 16 vCPUs (Intel Xeon).", "r²SCAN+SOC single point with band energies (14 atoms, 75 k-points, with a search for the band edges over many further k-points): 18 s on 16 vCPUs (Intel Xeon).", "Together these used 12 vCPU-minutes.", "Of these, the runs added for a study of the band edges with spin–orbit coupling (methods run: r²SCAN+SOC) used 4.8 vCPU-minutes.", "A calculation may also rest on runs that weren't added for it."]}}